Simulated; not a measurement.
{"formula": "PtF3", "space_group": "R-3", "property": "effective masses", "method": {"name": "r²SCAN without spin–orbit coupling or phonons, as the bare bands' conductivity masses, averaged over each edge's carriers at 300 K", "program": "The DFT code and BoltzTraP2 26.3.1"}, "notes": ["A carrier's mass is the harmonic mean over directions.", "The distance to the next band is the least at one k-point, among the states within 0.1 eV of the edge.", "A density-of-states mass is that of one band with both spins which would hold as many carriers.", "Spin–orbit coupling on its heavy atoms can change the masses markedly.", "The moments are held in their order, which a real crystal may have lost at 300 K. Another order, even of nearly the same energy, can halve or double a heavy mass.", "Coordinates of k are in the reciprocal axes of the conventional cell.", "The remaining notes are on the crystal's structure and ground state.", "With spin–orbit coupling a gap in r²SCAN is usually too narrow, so it needn't be nearer the real one than the gap without.", "The magnetic orders were compared without spin–orbit coupling, which is strong on Pt, and can change which is lowest.", "r²SCAN can choose the wrong magnetic order, or give one to a crystal that really has none."], "caution": "Some of these results are doubtful; see the notes after them.", "values": {"electron_mass_mₑ": 3.1, "electron_masses_by_direction_mₑ": {"in the ab plane": 3.0, "along c": 3.4}, "electron_density_of_states_mass_mₑ": 4.9, "effective_density_of_conduction_states_at_300_K_per_cm3": 2.8e+20, "conduction_bottom_at": "zone-boundary point k = (0, 0.5, 1)", "distance_to_the_next_conduction_band_of_its_spin_eV": 0.14, "distance_to_the_conduction_bottom_of_the_other_spin_eV": 0.2, "hole_mass_mₑ": 3.1, "hole_masses_by_direction_mₑ": {"in the ab plane": 2.9, "along c": 3.7}, "hole_density_of_states_mass_mₑ": 5.3, "effective_density_of_valence_states_at_300_K_per_cm3": 3.1e+20, "valence_top_at": "zone-boundary point k = (0.5, 0, 0.5)", "distance_to_the_next_valence_band_of_its_spin_eV": 0.0, "distance_to_the_valence_top_of_the_other_spin_eV": 0.44}, "structure": {"cell": {"a": 5.057, "c": 14.492}, "sites": [["Pt", "3a", 0, 0, 0], ["Pt", "3b", 0, 0, 0.5], ["F", "18f", 0.0237, 0.347, 0.2458]], "relaxed_in": "r²SCAN", "starting_structure": "a calculated one from the Open Quantum Materials Database"}, "ground_state": {"method": "r²SCAN", "program": "dft", "energy_above_hull_meV_per_atom": 26, "magnetic_order": "ferromagnetic"}, "notes_on_the_results": {"notes": ["The gap of these bands, 1.22 eV, is well under HSE06's, 2.45, so their edges may be other states than the real ones, or have other shapes.", "The remaining notes are on the crystal's structure and ground state.", "Without a U, the gap in r²SCAN of a compound with moments on an open d shell can be several times too narrow."], "on_the_method": {"known_error": "We have no test on magnets or on bands as narrow as its electrons' and holes', whose masses depend strongly on the functional, and whose real carriers often hop as small polarons."}}, "run_times": {"this_property": ["r²SCAN single point with band energies, 5 runs (8 atoms, 8×8×8 k-mesh, spin-polarised): from 9 s (bands at 78 k-points) to 18 s (bands at 320 k-points) on 16 vCPUs (AMD EPYC), summing to 71 s.", "BoltzTraP2, band interpolation and Boltzmann transport (8 atoms, 6 bands, 601 irreducible k-points): 7 s on 4 vCPUs (AMD EPYC).", "Together these used 19 vCPU-minutes."]}}